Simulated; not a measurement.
{"formula": "NaCrGe2O6", "space_group": "C2/c", "property": "electric field gradients and quadrupole couplings", "method": {"name": "r²SCAN+U (U = 1 eV on Cr)", "program": "dft", "known_error": "In our tests on 74 crystals, none a known magnet or with a U, 83 quadrupole couplings lay typically 10% from the measured ones, but small ones can be far off, and in four salts with nearly degenerate d orbitals Fe's Mössbauer splittings were mostly 1.6 to 3 times too large."}, "notes": ["The gradients are for atoms at rest. Vzz is the tensor's principal value of largest size. A coupling is the size of eQVzz/h, for the isotope's tabulated quadrupole moment Q (Stone, IAEA, INDC(NDS)-0833, 2021). A site's number counts its element's sites in the structure's order.", "The gradients are those of the magnetic state, whose order, uneven filling of the orbitals or slight distortion can give a site a gradient or an asymmetry that the structure's symmetry forbids. Where it makes a site's atoms differ, the largest is given. An NQR line leaves out the hyperfine field of that order, which would split it.", "The remaining notes are on the crystal's structure and ground state.", "In our tests on oxides, the gap in r²SCAN with a U missed measured ones by 0.5 eV on average, and was about as often too wide as too narrow.", "r²SCAN+U can choose the wrong magnetic order, or give one to a crystal that really has none."], "caution": "Some of these results are doubtful; see the notes after them.", "values": {"sites": {"Na": {"Vzz_1e21_V_per_m2": 1.1, "asymmetry": 0.34, "Vzz_axis": "at 56° to its shortest bond (to O)", "isotope": "23Na", "quadrupole_coupling_size_MHz": 2.78, "highest_NQR_line_MHz": 1.41}, "Cr": {"Vzz_1e21_V_per_m2": -0.82, "asymmetry": 0.95, "isotope": "53Cr", "quadrupole_coupling_size_MHz": 2.97, "highest_NQR_line_MHz": 1.7}, "Ge": {"Vzz_1e21_V_per_m2": -6.8, "asymmetry": 0.3, "isotope": "73Ge", "quadrupole_coupling_size_MHz": 32.2, "highest_NQR_line_MHz": 5.33}, "O1": {"Vzz_1e21_V_per_m2": 8.75, "asymmetry": 0.82, "isotope": "17O", "quadrupole_coupling_size_MHz": 5.41, "highest_NQR_line_MHz": 1.47}, "O2": {"Vzz_1e21_V_per_m2": 11.3, "asymmetry": 0.51, "isotope": "17O", "quadrupole_coupling_size_MHz": 7.02, "highest_NQR_line_MHz": 2.01}, "O3": {"Vzz_1e21_V_per_m2": 10.9, "asymmetry": 0.25, "isotope": "17O", "quadrupole_coupling_size_MHz": 6.77, "highest_NQR_line_MHz": 2.0}}}, "structure": {"cell": {"a": 9.94, "b": 8.828, "c": 5.461, "beta": 107.35}, "sites": [["Na", "4e", 0, 0.1955, 0.25], ["Cr", "4e", 0, 0.588, 0.25], ["Ge", "8f", 0.2097, 0.0967, 0.772], ["O", "8f", 0.1055, 0.4176, 0.1285], ["O", "8f", 0.1369, 0.0167, 0.9975], ["O", "8f", 0.1394, 0.2739, 0.6849]], "relaxed_in": "r²SCAN+U (U = 1 eV on Cr)", "starting_structure": "a measured one from the Crystallography Open Database"}, "ground_state": {"method": "r²SCAN+U", "program": "dft", "energy_above_hull_meV_per_atom": 0, "magnetic_order": "ferromagnetic", "kind_of_order_is_decided_in_this_method": false}, "notes_on_the_results": {"notes": ["Where the asymmetry is near 1, Vzz's sign and axis say little.", "The remaining notes are on the crystal's structure and ground state.", "The magnetic order is undecided, since the lowest states are too close to rank with confidence.", "The gap depends on the order: in r²SCAN+U and on the same k-points, another state, with opposed spins and no net moment, has a gap that is 0.12 eV wider."]}, "run_times": {"this_property": ["r²SCAN+U single point with electric field gradients (20 atoms, 240 k-points, spin-polarised): 25 s on 16 vCPUs (AMD EPYC)."]}}